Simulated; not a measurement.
{"formula": "LaVO4", "space_group": "P2_1/c", "property": "relaxed structure and ground state", "method": {"name": "r²SCAN+D4", "program": "dft", "in_general": "The crystal is relaxed with density functional theory in a plane-wave PAW code, using r²SCAN+D4, with spin. That is r²SCAN, a meta-GGA functional, with the D4 correction for dispersion forces. DFT starts from a learned potential's guess (PET-MAD or PET-OMat) where that lies near the starting structure, and from the starting structure too where the guess goes far. A few collinear magnetic orders are tried wherever a moment survives, and the relaxation keeps the starting symmetry unless such an order lowers it. All this is at 0 K, for perfectly ordered crystals, without zero-point energy, spin–orbit coupling or a Hubbard U. D4 adds an attraction between pairs of atoms, whose strength goes by their elements, their numbers of neighbours and their estimated charges, and a term for triples. For many elements the pairs' strength can change abruptly with the number of neighbours, which put steps of up to 40 meV per atom in the energies of their measured crystals as we scaled the cells. Such steps turned up with Be, Na, Mg, K, Ca, Cr, Mn, Fe, Co, Ni, Rb, Sr, Tc, Ru, Pd, In, Sn, Cs, Ba, Eu, Re, Os, Tl and Pb, though seldom with some of them. Smaller ones, of up to about 7 meV per atom, also turned up with some of the other elements, most often Mo and W."}, "values": {"volume_Å3_per_atom": 13.8, "density_g_per_cm3": 5.09, "formation_energy_eV_per_atom": -3.322, "band_gap_eV": 3.95, "least_direct_gap_eV": 4.04, "magnetic_order": "none"}, "structure": {"cell": {"a": 6.71, "b": 7.267, "c": 8.376, "beta": 125.8}, "sites": [["La", "4e", 0.1742, 0.1567, 0.2774], ["V", "4e", 0.3145, 0.6653, 0.1991], ["O", "4e", 0.1116, 0.6556, 0.614], ["O", "4e", 0.1826, 0.0015, 0.7549], ["O", "4e", 0.3419, 0.6063, 0.0173], ["O", "4e", 0.3895, 0.2209, 0.118]], "relaxed_in": "r²SCAN+D4", "starting_structure": "a measured one from the Crystallography Open Database", "before_relaxation": {"space_group": "P2_1/c", "cell": {"a": 6.725, "b": 7.283, "c": 8.399, "beta": 125.8}, "sites": [["La", "4e", 0.1726, 0.1572, 0.2762], ["V", "4e", 0.3143, 0.6648, 0.1992], ["O", "4e", 0.1102, 0.6564, 0.6143], ["O", "4e", 0.1829, 0.0021, 0.7554], ["O", "4e", 0.3413, 0.605, 0.0171], ["O", "4e", 0.3902, 0.2205, 0.1179]]}}, "measured": ["Measured at an unlisted temperature: a = 6.725 Å, b = 7.283 Å, c = 8.399 Å and β = 125.80° (Journal of Applied Crystallography, 2010; COD 2300278). The relaxed volume is 0.7% smaller. In the measured cell, the relaxed fractional coordinates put every atom within 0.02 Å of its measured place."], "notes_on_the_results": {"notes": ["Relaxed LaVO₄: space group P2_1/c, 24 atoms in the primitive cell, 13.80 Å³ per atom, 5.09 g/cm³", "Neighbours: La has 9 O at 2.49 to 2.90 Å [1 more O at 3.32 Å]. V has 4 O at 1.69 to 1.72 Å [VO₄ tetrahedron, angles 101 to 116°]. O1 has 1 V at 1.71 Å and 3 La (1 at 2.55, 1 at 2.66 and 1 at 2.90 Å). O2 has 1 V at 1.72 Å and 2 La at 2.49 and 2.52 Å. O3 has 1 V at 1.69 Å and 2 La at 2.51 and 2.66 Å. O4 has 1 V at 1.70 Å and 2 La at 2.49 and 2.52 Å. The shortest La–V distance is 3.32 Å.", "Formation energy: −3.322 eV per atom, from double hcp La (space group P6_3/mmc), bcc V (space group Im-3m) and O₂ molecules.", "Magnetism: no moments survive from a start with parallel spins.", "Band gap (r²SCAN+D4): 3.95 eV, indirect, from the zone-boundary point k = (0.5, 0, 0) to a point near k = (0.49, 0.37, 0). The least direct gap is 4.04 eV, at a point near k = (0.33, 0.11, 0.13). Here k is in the reciprocal axes of the conventional cell."]}, "run_times": {"this_calculation": ["The learned potential PET-OMat, first guess at the structure, which DFT may not use (24 atoms): 13 s on 4 vCPUs (AMD EPYC).", "r²SCAN+D4 single point, 2 runs (24 atoms): 8 s (36 k-points, spin-polarised) and 13 s (126 k-points) on 16 vCPUs (AMD EPYC).", "r²SCAN+D4 relaxation (24 atoms, 36 k-points, 6 steps): 6 s on 16 vCPUs (AMD EPYC).", "r²SCAN+D4 single point with band energies, 2 runs (24 atoms, 36 k-points): 10 s (bands at 46 k-points) and 25 s (bands at 90 k-points) on 16 vCPUs (AMD EPYC).", "Together these used 17 vCPU-minutes."]}}